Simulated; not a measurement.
{"formula": "Ag2SeO4", "space_group": "Fddd", "property": "surface energy and band edges", "of": {"face": "(0 1 0)", "termination": "2 O, with Ag at 0.41 Å beneath it as cut"}, "method": {"name": "r²SCAN on a slab, with HSE06 for the band edges that are marked so", "program": "dft", "known_error": "In our tests on ten faces, ionisation energies were on average 0.4 eV off in HSE06 and 0.8 in r²SCAN, and up to 1.1 and 1.7 too low (MgO), and seven faces' affinities 0.3 and 0.4 eV off on average, and up to 0.9 and 1.2; the surface energy is untested."}, "notes": ["The cut breaks 21.4 Ag–O (2.50 to 2.70 Å) bonds per nm², for the two new faces together.", "The slab is bare and stoichiometric. A learned potential (PET-OMat) chose its cut and starting positions, from which r²SCAN relaxed it, with its middle held. A reconstruction may have been missed.", "The remaining notes are on the crystal's structure and ground state.", "r²SCAN puts Cu's and Ag's filled d levels too high, so such a compound's gap is typically 0.8 to 1.5 eV too narrow, and can close."], "caution": "The crystal's structure or ground state is in some doubt; see the notes after the results.", "structure": {"origin_choice": 2, "cell": {"a": 5.818, "b": 11.063, "c": 12.824}, "sites": [["Ag", "16f", 0.125, 0.427, 0.125], ["Se", "8a", 0.125, 0.125, 0.125], ["O", "32h", 0.0347, 0.2856, 0.4492]], "relaxed_in": "r²SCAN", "starting_structure": "a measured one from the Crystallography Open Database", "slab": {"atoms": 42, "thickness_A": 16.6, "surface_cell": {"a": 5.82, "b": 7.04, "gamma": 114.4}}}, "values": {"surface_energy_J_per_m2": 0.37, "ionisation_energy_eV": 6.56, "electron_affinity_eV": 5.65, "ionisation_energy_hse06_eV": 7.43, "electron_affinity_hse06_eV": 5.24, "gap_at_face_eV": 0.91, "tensile_surface_stress_averaged_over_directions_N_per_m": 1.2, "outer_atoms_move_out_from_slab_middle_A": {"O": -0.01}}, "ground_state": {"method": "r²SCAN", "program": "dft", "energy_above_hull_meV_per_atom": 0, "magnetic_order": "none"}, "notes_on_the_results": {"notes": ["The remaining notes are on the crystal's structure and ground state.", "Its cell's b ends 6% longer than in the measured structure from which it began, which is beyond the usual error."]}, "run_times": {"this_property": ["The learned potential PET-OMat, first guess at the structure, which DFT may not use (14 atoms): 12 s on 4 vCPUs (AMD EPYC).", "The learned potential PET-OMat, screening and relaxations of candidate slabs, 3 runs (at most 128 atoms): from 98 s (1 face) to 17 min (14 faces) on 16 vCPUs (AMD EPYC), summing to 22 min.", "r²SCAN relaxation in a fixed cell, 6 runs (cell with vacuum): from 26 s (28 atoms, 16 k-points, 6 steps) to 2.5 min (84 atoms, 8 k-points, 7 steps) on 16 vCPUs (AMD EPYC), summing to 8.0 min.", "r²SCAN single point, 9 runs: from 14 s (42 atoms, 9 k-points, cell with vacuum) to 1.8 min (84 atoms, 15 k-points, cell with vacuum) on 16 vCPUs (AMD EPYC), summing to 6.2 min.", "r²SCAN single point, 3 runs: from 21 s (28 atoms, 9 k-points, cell with vacuum) to 29 s (14 atoms, 160 k-points) on 4 vCPUs (AMD EPYC), summing to 75 s.", "r²SCAN single point with band energies, 3 runs (cell with vacuum): from 48 s (42 atoms, 20 k-points, bands at 29 k-points) to 3.2 min (84 atoms, 15 k-points, bands at 22 k-points) on 16 vCPUs (AMD EPYC), summing to 5.2 min.", "r²SCAN single point with band energies (14 atoms, 5×5×5 k-mesh, bands at 1 k-point): 17 s on 4 vCPUs (AMD EPYC).", "HSE06 single point with band energies (14 atoms, 5×5×5 k-mesh, bands at 2 k-points): 50 s on 16 vCPUs (AMD EPYC).", "HSE06 single point, 3 runs (cell with vacuum): from 4.6 min (28 atoms, 9 k-points) to 27 min (56 atoms, 6 k-points) on 16 vCPUs (AMD EPYC), summing to 57 min.", "Together these used 27 vCPU-hours.", "These runs were for 3 cuts of its faces together."]}}